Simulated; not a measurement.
{"formula": "Y6Pt5Cu", "space_group": "Immm", "property": "orbital make-up of the electronic states", "method": {"name": "r²SCAN, with Löwdin's projections of the states", "program": "our DFT code", "known_error": "In our tests on 61 crystals, our DFT code and VASP agreed within 0.05 eV on a centre and 1 point on a share nine times in ten, but another choice of orbitals often changes a share by 10 to 60% of itself, and typically moves a centre by 0.1 eV, or by 0.3 for an early metal's d and 0.7 for a metal's p."}, "notes": ["Our DFT code projects the states on free atoms' orbitals, made orthogonal by Löwdin's method, and our own script averages over energy, so counts and shares are approximate.", "A shell's centre is the mean energy of the middle 80% of its filled states, over all its element's atoms, and its marks are the means around their 10% and 90% points. Its count includes its share of the bonds, so a formally empty shell has one too.", "Energies are from the Fermi level, and states are counted down to −12 eV, or −17 for Y 4d. A shell may have gaps between its marks, so its centre is a mean and needn't be a level. Weight in a distant band can pull a mark far out, and the centre too.", "Densities of states are of both spins, and are converged to about 5%, except beside narrow peaks and in dips. Those at the Fermi level are averaged over about 0.1 eV, so beside a steep edge they take in its tail.", "The rest of the states lies in shells that aren't named, such as most elements' outer s, or in no orbital, as between the atoms. Most metals' empty p shells aren't projected on, so their neighbours' counts and shares take in part of that weight.", "The d shell of Y is wide enough to take in part of the neighbours' states, so its weight in the filled states and at the Fermi level can be too high.", "These states are calculated without spin–orbit coupling, which would split Pt 5d."], "values": {"filled_shells": {"Y 4d": {"electrons_per_atom": 2.1, "centre_eV": -2.89, "lower_mark_eV": -4.9, "upper_mark_eV": -0.4}, "Pt 5d": {"electrons_per_atom": 9.0, "centre_eV": -3.53, "lower_mark_eV": -4.4, "upper_mark_eV": -2.3}, "Cu 3d": {"electrons_per_atom": 9.7, "centre_eV": -3.05, "lower_mark_eV": -3.7, "upper_mark_eV": -2.5}}, "states_at_the_fermi_level_per_eV_per_atom": 0.58, "mean_states_per_eV_per_atom_in_ranges_from_the_fermi_level": {"−1.5 to 0 eV": 0.4, "−0.3 to 0 eV": 0.54, "0 to 0.3 eV": 0.57, "0 to 1.5 eV": 0.74}, "shares_at_the_fermi_level_percent": {"Y 4d": 53, "Pt 5d": 16, "Cu 3d": 2, "the rest": 29}, "states_at_the_fermi_level_per_eV_per_atom_of_its_element": {"Y 4d": 0.62, "Pt 5d": 0.22, "Cu 3d": 0.12}}, "structure": {"cell": {"a": 4.905, "b": 6.966, "c": 14.805}, "sites": [["Y", "4g", 0, 0.2469, 0], ["Y", "8l", 0, 0.2515, 0.3331], ["Pt", "2b", 0, 0.5, 0.5], ["Pt", "4i", 0, 0, 0.1717], ["Pt", "4j", 0.5, 0, 0.3403], ["Cu", "2c", 0.5, 0.5, 0]], "relaxed_in": "r²SCAN", "starting_structure": "a calculated one from the Alexandria database"}, "ground_state": {"method": "r²SCAN", "program": "our DFT code", "energy_above_hull_meV_per_atom": 70, "magnetic_order": "none"}, "notes_on_the_results": {"notes": ["Within 1.5 eV of the Fermi level the density of states, per eV and atom and averaged over about 0.1 eV, is highest (1.24) at the upper end of that range. Within 1.5 eV of the Fermi level it is lowest (0.24) at −1.40 eV."]}, "run_times": {"this_property": ["Our DFT code, r²SCAN single point with density of states (12 atoms, 8×8×8 k-mesh, 14×14×14 k-mesh for the density of states): 43 s on 16 vCPUs (AMD EPYC)."]}}